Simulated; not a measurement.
{"formula": "SrGeTeO6", "space_group": "P312", "property": "second-order optical susceptibility", "method": {"name": "r²SCAN perturbation theory to third order, for the electrons at low frequency with the ions held", "program": "The DFT code, with our own scripts for the figures over directions", "known_error": "In our tests on 17 crystals with gaps over 1.5 eV in r²SCAN, a main entry was typically 15% from the one measured with infrared light and at worst 3 times it, in NaNO₂, and small entries were far rougher."}, "notes": ["The response has local fields but no excitons, and keeps r²SCAN's own gap, which is about 4.0 eV on its k-mesh, though a mesh can miss the band edges.", "d is half of χ⁽²⁾, in Voigt's notation with x along a and z along c. Symmetry, and Kleinman's at low frequency, gives the entries that aren't listed, and all change sign in the inverted crystal.", "A powder's d is Kurtz and Perry's root mean square over orientations, which ignores phase matching. The largest d is a size, without its sign.", "Miller's ratio is the powder's d over the cube of the mean linear susceptibility.", "A direction in square brackets is a lattice vector's.", "The values leave out spin–orbit coupling.", "The remaining notes are on the crystal's structure and ground state.", "The gap in r²SCAN is typically 20 to 30% too narrow, by our tests."], "values": {"powder_d_pm_per_V": 0.83, "largest_d_with_pump_and_harmonic_polarised_alike_pm_per_V": 1.2, "light_polarised_for_that_d": "along [1 −1 0]", "d_pm_per_V": {"d22": -1.2}, "refractive_indices_for_light_polarised": {"across c": 1.846, "along c": 1.69}, "miller_ratio_pm_per_V": 0.075}, "structure": {"cell": {"a": 5.079, "c": 5.442}, "sites": [["Sr", "1a", 0, 0, 0], ["Ge", "1d", "1/3", "2/3", 0.5], ["Te", "1f", "2/3", "1/3", 0.5], ["O", "6l", 0.004, 0.3823, 0.6977]], "relaxed_in": "r²SCAN", "starting_structure": "a measured one from the Crystallography Open Database"}, "ground_state": {"method": "r²SCAN", "program": "dft", "energy_above_hull_meV_per_atom": 0, "magnetic_order": "none"}, "run_times": {"this_property": ["r²SCAN DFPT Raman tensors and χ⁽²⁾ with their ground state (9 atoms, 3×3×3 k-mesh, 4×4×4 k-mesh for the density and further k-points of its own for the field's response): 12 s on 16 vCPUs (AMD EPYC)."]}}